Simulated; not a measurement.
{"formula": "Hf3TaC4", "space_group": "R-3m", "property": "Bader charges", "method": {"name": "r²SCAN, with Bader's analysis of the density", "program": "our DFT code", "known_error": "In our tests on over 100 crystals, our DFT code's and VASP's mean charges of an element differed by 0.01 e in the median, and by about 0.3 e at most, in perchlorates, where our DFT code's match a calculation with all the electrons."}, "notes": ["Sites are numbered by element in the order of the structure's list, and are given only where an element's atoms differ by 0.05 e or more.", "A Bader charge is not an oxidation state: in a salt it's usually smaller, and in an alloy it also counts how the atoms share the space.", "Our own script averages the atoms' charges, and gives any maximum of the density on a bond between two like atoms of a non-metal or metalloid to those atoms.", "Electrons between the atoms, as in an electride, count as an atom's unless the density has a maximum there.", "The values leave out spin–orbit coupling."], "structure": {"cell": {"a": 3.245, "c": 31.853}, "sites": [["Hf", "3a", 0, 0, 0], ["Hf", "6c", 0, 0, 0.2493], ["Ta", "3b", 0, 0, 0.5], ["C", "6c", 0, 0, 0.1273], ["C", "6c", 0, 0, 0.3758]], "relaxed_in": "r²SCAN", "starting_structure": "a calculated one, made by putting other elements into a structure from the Materials Project or the Crystallography Open Database and relaxing it with the learned potential PET-OMat"}, "values": {"mean_charges_e": {"Hf": 2.06, "Ta": 2.05, "C": -2.05}, "charges_of_unlike_sites_e": {"C1": -2.01, "C2": -2.1}, "mean_basin_volumes_Å3": {"Hf": 10.9, "Ta": 11.1, "C": 13.2}}, "ground_state": {"method": "r²SCAN", "program": "our DFT code", "energy_above_hull_meV_per_atom": 10, "magnetic_order": "none"}, "notes_on_the_results": {"notes": ["The remaining notes are on the crystal's structure and ground state.", "The crystal lies 10 meV per atom above another structure of this formula, one from Alexandria in space group Cmmm."]}, "run_times": {"this_property": ["Our DFT code, r²SCAN single point with Bader charges (8 atoms, 1,024 k-points): 21 s on 4 vCPUs (AMD EPYC)."]}}